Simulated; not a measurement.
{"series": "Capture at the (+1/0) level of interstitials in bixbyite In₂O₃", "what_changes": "the atom that is put in", "about": "These values are gathered from the members' own records, and the series may have further members that aren't given here. A pair of members is compared in the methods that have both. The methods disagree on it if two put it in opposite orders, each by more than any stated margin, and it's otherwise too close to tell if one is within that margin. Signs are counted likewise. A percentage is null where the mean size is within the margin. Agreement between methods doesn't show that they're right.", "quantities": [{"quantity": "the level above the valence band, in eV", "methods_and_checks": ["DFT, in supercells of 120 to 224 sites, with the screened hybrid HSE06, r²SCAN with 1/ε∞ of exact exchange (DD-r²SCAN), the middle-range hybrid HISS and plain r²SCAN. Each has its own band edges and its own curves, along the line between the two charges' minima. A small v is a vacancy. HSE06's levels passed their lab check, missing 55 measured ones, mostly in Si, Ge and GaN, by 0.13 eV on average (10% of the gap), while HISS's and r²SCAN's failed it. HSE06's differences within a host missed by 0.14 eV, nearly their own mean size, its only three in oxides were about 0.4 eV too shallow, and no gate oxide or silicon nitride was checked."], "members": [{"member": "N_i", "HSE06": 2.21, "DD-r²SCAN": 2.75, "HISS": 2.72, "r²SCAN": 1.53}, {"member": "O_i", "HSE06": 1.03, "DD-r²SCAN": 1.46, "HISS": 1.45, "r²SCAN": 0.32}, {"member": "F_i", "note": "Its own record has further notes. The search for starts, in HSE06 or r²SCAN, met a state well under its own lowest F_i(+1), at this charge or another, in which the host had rearranged further or another defect had formed. That state wasn't taken as a start."}]}, {"quantity": "the mean of the two charges' relaxation energies, in eV", "methods_and_checks": ["DFT, in supercells of 120 to 224 sites, with the screened hybrid HSE06, r²SCAN with 1/ε∞ of exact exchange (DD-r²SCAN), the middle-range hybrid HISS and plain r²SCAN. Each has its own band edges and its own curves, along the line between the two charges' minima. A small v is a vacancy. These missed their lab check: 20 in HSE06, mostly in GaN, were too large by 0.17 eV on average (53% of their mean), as an offset and not a factor, though changes within a host were good to 28%."], "members": [{"member": "N_i", "note": "HSE06's, DD-r²SCAN's and r²SCAN's rest on an extended curve.", "HSE06": 1.2, "DD-r²SCAN": 1.29, "HISS": 1.36, "r²SCAN": 1.03}, {"member": "O_i", "note": "HSE06's and r²SCAN's rest on an extended curve.", "HSE06": 1.36, "DD-r²SCAN": 1.42, "HISS": 1.55, "r²SCAN": 0.94}, {"member": "F_i", "note": "Its own record has further notes. HSE06's, DD-r²SCAN's and HISS's rest on an extended curve.", "HSE06": 0.81, "DD-r²SCAN": 0.99, "HISS": 1.2}], "agreement": {"margin": 0.03, "all methods": {"on_each_member's_sign": {"agree": 3, "disagree": 0}, "on_each_pair's_order": {"agree": 2, "disagree": 1}}, "DD-r²SCAN against HSE06": {"on_each_member's_sign": {"agree": 3, "disagree": 0}, "on_each_pair's_order": {"agree": 3, "disagree": 0}, "mean_difference": 0.11, "mean_absolute_difference_as_percent_of_the_mean_size": 9.8, "mean_absolute_difference_in_changes_between_members_as_percent_of_their_mean_size": 21.8}, "HISS against HSE06": {"on_each_member's_sign": {"agree": 3, "disagree": 0}, "on_each_pair's_order": {"agree": 3, "disagree": 0}, "mean_difference": 0.247, "mean_absolute_difference_as_percent_of_the_mean_size": 22.0, "mean_absolute_difference_in_changes_between_members_as_percent_of_their_mean_size": 41.8}, "r²SCAN against HSE06": {"on_each_member's_sign": {"agree": 2, "disagree": 0}, "on_each_pair's_order": {"agree": 0, "disagree": 1}, "mean_difference": -0.295, "mean_absolute_difference_as_percent_of_the_mean_size": 23.0, "mean_absolute_difference_in_changes_between_members_as_percent_of_their_mean_size": 156.2}}}, {"quantity": "the classical barrier to capturing an electron, in eV, where the level is in the gap and the curves give one under 2.5", "methods_and_checks": ["DFT, in supercells of 120 to 224 sites, with the screened hybrid HSE06, r²SCAN with 1/ε∞ of exact exchange (DD-r²SCAN), the middle-range hybrid HISS and plain r²SCAN. Each has its own band edges and its own curves, along the line between the two charges' minima. A small v is a vacancy. These missed their lab check: half of 16 in HSE06 were 0.12 to 2.3 eV where the measured activation energy is under 0.09, so a high one doesn't show that the real capture is slow."], "members": [{"member": "N_i", "note": "r²SCAN's rests on an extended curve.", "DD-r²SCAN": 0.06, "HISS": 0.06}, {"member": "O_i", "HSE06": 0.0, "DD-r²SCAN": 0.03, "HISS": 0.02, "r²SCAN": 0.01}, {"member": "F_i", "note": "Its own record has further notes. HSE06's and DD-r²SCAN's rest on an extended curve."}]}, {"quantity": "the classical barrier to capturing a hole, in eV, where the level is in the gap and the curves give one under 2.5", "methods_and_checks": ["DFT, in supercells of 120 to 224 sites, with the screened hybrid HSE06, r²SCAN with 1/ε∞ of exact exchange (DD-r²SCAN), the middle-range hybrid HISS and plain r²SCAN. Each has its own band edges and its own curves, along the line between the two charges' minima. A small v is a vacancy. These missed their lab check: half of 16 in HSE06 were 0.12 to 2.3 eV where the measured activation energy is under 0.09, so a high one doesn't show that the real capture is slow."], "members": [{"member": "N_i"}, {"member": "O_i", "note": "HSE06's, DD-r²SCAN's and r²SCAN's rest on an extended curve.", "HSE06": 0.01, "DD-r²SCAN": 0.02, "HISS": 0.0, "r²SCAN": 0.07}, {"member": "F_i", "note": "Its own record has further notes. HSE06's, DD-r²SCAN's and HISS's rest on an extended curve.", "HSE06": 0.08, "DD-r²SCAN": 0.0, "HISS": 0.05}]}]}